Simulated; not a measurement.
{"step": "H in the O vacancy + H on a nearby anion → the vacancy + H₂, in a cell of charge +2", "site": "a vacancy of O", "place": "6.3 Å into the amorphous InGaZnO₄ from interface 2, amorphous InGaZnO₄ over amorphous SiO₂", "stack": "amorphous SiO₂ on amorphous InGaZnO₄", "series": ["the reactions of one O vacancy (at O192, a vacancy of O) in a stack of amorphous SiO₂ on amorphous InGaZnO₄, by the reagent", "the step H in the O vacancy + H on a nearby anion → the vacancy + H₂, in a cell of charge +2, at the O vacancy of amorphous InGaZnO₄ in a stack of amorphous SiO₂ on amorphous InGaZnO₄, by its depth at interface 2, amorphous InGaZnO₄ over amorphous SiO₂"], "model": "The clean cell has 245 atoms and is 11.0 × 11.0 Å in the plane. It repeats 14 Å of amorphous InGaZnO₄ and 12 Å of amorphous SiO₂, with no vacuum. The periodic stack has 14 Å of amorphous InGaZnO₄ and 12 Å of amorphous SiO₂, with two abrupt interfaces and no hydrogen. Both glasses were melted and quenched together, with walls to keep their cations from mixing, on the learned potential NEP89, and then annealed on the learned potential PET-MAD, while a restraint kept the layers from polarising along the normal. This one was chosen from 8 that r²SCAN relaxed, by their energies, gaps, built-in fields and odd coordinations. r²SCAN aged it by keeping whichever of 644 local disturbances lowered it, and relaxed its atoms and its period at a fixed area. The disorder of so small a cell leaves a built-in field of about 0.6 V/nm in the amorphous SiO₂, in r²SCAN. It is one model of many possible local structures.", "method": "Plane-wave PAW DFT in our DFT code, with waves that fade out about a cutoff of 510 eV and end at 561, the one k-point (¼, ¼, ¼) and 0.01 eV of Gaussian smearing. A model of springs sketched routes for this step, with its possible partners and the sides from which they meet. A learned potential followed those, and proposed 4 routes. The meta-GGA r²SCAN took a single point at each one's top, and relaxed the ends of the lowest 3, with all atoms free in a fixed lattice. It ran a climbing-image nudged elastic band of five inner images on 2 of them, and the one with about the lowest top is given, with a preference for the named bonds and for low ends. That path dipped under an end, so it was run again from the dip. The screened hybrid HSE06 then relaxed that route's ends and band again. The values in the double range-separated hybrid HISS are single points on HSE06's structures. A charge's periodic images are removed by this study's own solution of Komsa and Pasquarello's model for layered dielectrics. A band edge is the bulk's in the same functional, lined up by the potential in its layer. Every functional's start, top and end were solved with a search for lower electronic states. This is one step at one site of one model, and another mechanism can be lower. The energies have no vibrations, tunnelling or temperature.", "known_errors": "Against 10 measured activation energies of H₂'s reaction with dangling bonds and of the H's loss, with zero-point terms, HSE06 was 0.35 eV off on average (16% of their size). That missed our marks, but beat predicting no change between like cases. The others' mean misses were: HISS 0.36 eV (17%), r²SCAN 0.39 eV (18%). At the Si and Ge of a channel, its barriers counted from H₂ in the gas were on average 0.33 eV too low (21%), and its energies to free an H atom 0.48 eV too high (18%). Some of the measured barriers count from H₂ dissolved in the oxide, which could move that first error by 0.1 eV (6%) either way. Those are all in Si, SiGe, SiC or SiO₂, and no other material's, passivant's or step's energy was checked. In 162 cases drawn at random, a wider search from another seed found a top over 0.1 eV lower in r²SCAN for 11, by up to 1.05 eV (65% of its barrier). In 124 cases, VASP's r²SCAN barrier on the same structures differed by 0.01 eV on average (0.9%).", "notes": ["In HSE06 and r²SCAN the end lies under 0.03 eV below the top, and so is hardly a minimum.", "In r²SCAN another route's start, with the reactants placed otherwise, lies 0.07 eV under this one's, so the barrier from there is that much higher."], "conventions": "The reaction energy is the end's less the start's. Each is this route's own local minimum, with the reactants or the products side by side, and their lowest form can lie well under it. Atoms keep their numbers in the clean stack, but for added ones and the site's own H, which follow those, and z runs across the layers. Each near atom is given in one periodic image, so a bond may cross the cell's edge. An IAO charge is an atom's charge in our DFT code's intrinsic atomic orbitals. This thin cell's gap is wider than the bulk's, so it can hold a carrier on atoms that it would leave in a thick layer.", "bonds_in_HSE06": {"broken": ["In33–H246", "Zn46–H246", "O221–H247"], "formed": ["In27–O221", "H246–H247"]}, "barrier_eV": {"HSE06": 0.74, "HISS": 0.72, "r²SCAN": 0.64}, "reverse_barrier_eV": {"HSE06": 0.03, "HISS": 0.06, "r²SCAN": 0.02}, "reaction_energy_eV": {"HSE06": 0.71, "HISS": 0.67, "r²SCAN": 0.62}, "agreement_of_the_functionals": {"spread_of_the_barrier": "0.10 eV, or 14% of HSE06's barrier", "all_give_the_reaction_energy_one_sign": true}, "paths": {"HSE06": {"distance_along_it_angstrom": [0.0, 0.18, 0.78, 1.15, 1.54, 1.86, 2.26], "uncorrected_energy_eV": [0.0, 0.01, 0.11, 0.41, 0.73, 0.72, 0.71], "lengths_angstrom": {"In27–O221": [2.78, 2.75, 2.54, 2.41, 2.36, 2.32, 2.3], "In27–H246": [2.99, 3.02, 3.04, 3.03, 3.01, 3.11, 3.28], "In33–H246": [2.12, 2.12, 2.22, 2.41, 2.47, 2.46, 2.49], "Zn46–H246": [1.71, 1.71, 1.69, 1.75, 1.88, 1.99, 2.09], "Zn58–H246": [3.36, 3.37, 3.27, 3.13, 3.07, 3.08, 2.93], "O221–H247": [0.98, 0.97, 0.99, 1.08, 1.51, 1.77, 1.95], "H246–H247": [1.54, 1.57, 1.43, 1.16, 0.84, 0.78, 0.77]}}, "r²SCAN": {"distance_along_it_angstrom": [0.0, 0.07, 0.71, 1.07, 1.42, 1.77, 2.1], "uncorrected_energy_eV": [0.0, 0.0, 0.11, 0.43, 0.64, 0.62, 0.62], "lengths_angstrom": {"In27–O221": [2.75, 2.74, 2.51, 2.4, 2.36, 2.32, 2.31], "In27–H246": [2.99, 2.99, 3.04, 3.02, 3.01, 3.12, 3.25], "In33–H246": [2.11, 2.12, 2.24, 2.43, 2.46, 2.45, 2.47], "Zn46–H246": [1.69, 1.69, 1.68, 1.76, 1.89, 2.01, 2.09], "Zn58–H246": [3.35, 3.36, 3.25, 3.1, 3.07, 3.09, 2.97], "O221–H247": [0.98, 0.98, 1.0, 1.15, 1.53, 1.8, 1.95], "H246–H247": [1.53, 1.54, 1.39, 1.09, 0.84, 0.78, 0.77]}}}, "hydrogen's_vibrations_in_r²SCAN": {"moving_atoms_with_all_others_held": ["H246", "H247"], "harmonic_modes_per_cm": {"start": [628, 888, 949, 965, 1367, 3230], "top": [327, 437, 758, 1054, 1278, 2853], "end": [226, 472, 568, 638, 915, 3966]}, "note": "The top's unstable mode needs atoms that are held here, so it isn't among these, and the top's zero-point term keeps a mode too many.", "zero_point_energy_to_add_eV": {"barrier": {"H": -0.082, "D": -0.058}, "reverse_barrier": {"H": -0.005, "D": -0.004}, "reaction_energy": {"H": -0.077, "D": -0.054}}}, "rates": {"about": "Estimates as (kT/h) exp(−barrier/kT), with any zero-point term above, and with no entropy or tunnelling. They are for atoms that already lie as at that end, so the supply of a reactant isn't in them. A barrier under 0.15 eV has none, nor has a path with no top between its ends, or an end that is held or that lies over a dip. The isotope ratio is from the harmonic partition functions of the modes above. An error of 0.1 eV is a factor of 18 at 125 °C, and of 6 at 400 °C.", "forward at 125 °C": {"log10_per_second": {"HSE06": 4.6, "HISS": 4.8, "r²SCAN": 5.9}, "spread_in_decades": 1.3, "rate_over_that_with_D_for_every_moving_H": 1.6}, "forward at 400 °C": {"log10_per_second": {"HSE06": 8.2, "HISS": 8.4, "r²SCAN": 9.0}, "spread_in_decades": 0.8, "rate_over_that_with_D_for_every_moving_H": 1.3}}, "electrons_in_HSE06": {"gap of amorphous InGaZnO₄, eV": 2.62, "start": {"iao_charges": {"H246": -0.42, "H247": 0.33, "Zn46": 1.49, "Zn58": 1.52, "In33": 1.15, "In27": 1.17, "O221": -0.84}}, "top": {"iao_charges": {"H246": -0.19, "H247": 0.13, "Zn46": 1.52, "Zn58": 1.51, "In33": 1.22, "In27": 1.17, "O221": -0.93}}, "end": {"iao_charges": {"H246": -0.03, "H247": 0.04, "Zn46": 1.52, "Zn58": 1.51, "In33": 1.22, "In27": 1.17, "O221": -0.95}}}, "ends_in_HSE06": {"start": [{"atom": "H246", "bonds_angstrom": {"Zn46": 1.708, "In33": 2.115}, "bond_angles_degrees": [132.9]}, {"atom": "H247", "bonds_angstrom": {"O221": 0.975}}, {"atom": "Zn46", "bonds_angstrom": {"H246": 1.708, "O242": 1.91, "O227": 2.04, "O69": 2.042}, "bond_angles_degrees": [91.8, 100.5, 105.8, 106.8, 108.1, 137.3]}, {"atom": "Zn58", "bonds_angstrom": {"O78": 1.935, "O73": 2.02, "O83": 2.045, "O221": 2.08}, "bond_angles_degrees": [97.8, 101.5, 101.8, 104.8, 113.1, 132.2]}, {"atom": "In33", "bonds_angstrom": {"O218": 2.07, "O125": 2.071, "H246": 2.115, "O232": 2.143, "O111": 2.178, "O115": 2.247}}, {"atom": "In27", "bonds_angstrom": {"O225": 2.11, "O231": 2.127, "O232": 2.148, "O121": 2.163, "O89": 2.178}}, {"atom": "O221", "bonds_angstrom": {"H247": 0.975, "Ga5": 1.939, "Zn58": 2.08}, "bond_angles_degrees": [96.1, 110.4, 119.7]}], "end": [{"atom": "H246", "bonds_angstrom": {"H247": 0.767}}, {"atom": "H247", "bonds_angstrom": {"H246": 0.767}}, {"atom": "Zn46", "bonds_angstrom": {"O242": 1.865, "O69": 1.921, "O227": 2.034}, "bond_angles_degrees": [95.5, 105.2, 158.3]}, {"atom": "Zn58", "bonds_angstrom": {"O78": 1.942, "O221": 2.004, "O73": 2.071, "O83": 2.13}, "bond_angles_degrees": [97.9, 105.8, 106.7, 109.0, 110.1, 125.7]}, {"atom": "In33", "bonds_angstrom": {"O125": 2.069, "O218": 2.071, "O232": 2.099, "O111": 2.128, "O115": 2.145}}, {"atom": "In27", "bonds_angstrom": {"O231": 2.145, "O121": 2.161, "O89": 2.17, "O232": 2.172, "O225": 2.2, "O221": 2.3}}, {"atom": "O221", "bonds_angstrom": {"Ga5": 1.877, "Zn58": 2.004, "In27": 2.3}, "bond_angles_degrees": [110.8, 114.0, 135.2]}]}, "near_atoms_in_HSE06_angstrom": {"start": {"H247": [-0.4, 0.02, 0.53], "H246": [0.39, -0.18, -0.78], "O221": [-0.89, -0.06, 1.36], "Zn46": [1.04, 1.39, -0.62], "Zn58": [0.74, -0.63, 2.53], "O69": [-0.34, 2.46, 0.44], "In27": [-2.35, -1.36, -0.62], "Ga5": [-1.83, 1.59, 1.76], "O89": [-2.53, 0.75, -1.14], "O73": [1.91, 0.97, 2.14], "In33": [0.7, -1.73, -2.18], "O78": [1.38, -2.26, 1.72], "O232": [-1.4, -1.5, -2.54], "O227": [0.44, 2.24, -2.38], "O111": [2.69, -1.76, -1.28], "In40": [-1.48, 2.59, -1.42], "O242": [2.94, 1.25, -0.69], "Zn48": [-0.02, -3.29, 0.97], "O125": [0.1, -3.3, -0.98], "O231": [-2.09, -2.65, 1.05], "O218": [1.51, -0.35, -3.51], "Ga19": [0.97, 2.44, 2.82], "O121": [-3.77, -0.54, 0.8], "Ga10": [3.61, -0.19, -1.62], "O72": [-0.88, 2.47, 3.08], "Ga9": [-2.95, -1.4, 2.48], "O203": [-2.84, 0.48, 3.01], "O83": [0.06, -0.2, 4.41], "Ga7": [0.09, 4.37, 0.65], "O225": [-3.78, -2.55, -1.61], "Zn47": [-2.51, -3.08, -3.1], "O189": [1.31, 4.88, -0.67], "O115": [1.76, -3.14, -3.58], "O70": [0.49, -3.26, 4.1], "Ga18": [0.84, -1.77, 5.17]}, "top, those over 0.1 Å from the start": {"H247": [0.0, 0.0, 0.0], "H246": [0.52, -0.05, -0.66], "O221": [-0.97, -0.12, 1.16], "Zn46": [1.16, 1.72, -0.46], "Zn58": [0.59, -0.58, 2.37], "In27": [-2.24, -1.23, -0.49], "Ga5": [-1.81, 1.48, 1.73], "In33": [0.74, -1.88, -2.3], "O232": [-1.32, -1.45, -2.44], "O111": [2.55, -1.64, -1.21], "O225": [-3.7, -2.48, -1.53], "Zn47": [-2.46, -3.04, -2.99], "O115": [1.84, -3.18, -3.63]}, "end, those over 0.1 Å from the start": {"H247": [0.26, -0.05, -0.18], "H246": [0.91, -0.21, -0.55], "O221": [-1.08, -0.17, 1.23], "Zn46": [1.21, 1.85, -0.46], "Zn58": [0.55, -0.59, 2.33], "In27": [-2.2, -1.22, -0.47], "Ga5": [-1.83, 1.46, 1.76], "In33": [0.75, -1.93, -2.34], "O232": [-1.29, -1.47, -2.43], "O111": [2.52, -1.61, -1.21], "O125": [0.17, -3.41, -1.01], "O225": [-3.68, -2.48, -1.52], "Zn47": [-2.44, -3.05, -2.97], "O189": [1.29, 4.7, -0.66], "O115": [1.87, -3.2, -3.66], "Ga18": [0.79, -1.75, 5.08]}}, "other_routes_in_r²SCAN": ["Its top lies 0.14 eV over the given one's."], "run_times": ["r²SCAN relaxation in our DFT code (245 atoms): 102 s on 16 vCPUs (AMD EPYC).", "r²SCAN single point with a search for lower states in our DFT code, 4 runs (245 to 246 atoms): 126 to 220 s each on 16 vCPUs (AMD EPYC, Intel Xeon).", "sketches of the reaction's routes from a model of springs: 5 s on 2 vCPUs (AMD EPYC).", "searches for saddles and their ends with a learned potential, and not DFT (246 atoms): 34 s on one shared H100.", "r²SCAN single point in our DFT code, 4 runs (246 atoms): 41 to 113 s each on 16 vCPUs (AMD EPYC, Intel Xeon).", "r²SCAN relaxation of a reaction's end in our DFT code, 8 runs (246 atoms): 87 to 567 s each on 16 vCPUs (AMD EPYC, Intel Xeon).", "r²SCAN elastic band in our DFT code, 3 runs (246 atoms): 585 to 1,067 s each on 16 vCPUs (AMD EPYC, Intel Xeon).", "HSE06 relaxation in our DFT code (245 atoms): 22 s on one H200.", "HSE06 single point with a search for lower states in our DFT code, 4 runs (245 to 246 atoms): 34 to 39 s each on one H200.", "HSE06 relaxation of a reaction's end in our DFT code, 2 runs (246 atoms): 19 to 23 s each on one H200.", "HSE06 elastic band in our DFT code (246 atoms): 86 s on one H200.", "HISS single point with a search for lower states in our DFT code, 4 runs (245 to 246 atoms): 49 to 61 s each on one H200.", "r²SCAN displacements of hydrogen in our DFT code, 3 runs (246 atoms): 338 to 376 s each on 16 vCPUs (AMD EPYC, Intel Xeon)."]}